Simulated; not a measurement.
{"subject": "A step of wet etching: the Si–O bond of SiF₃–OSiH₃, attacked in water by water, with 2 further water molecules", "context": "The cluster is a free molecule that stands for one site of SiO₂, with no lattice to hold it. The etchant is met in rinses and every aqueous bath. Clusters and etchants are crossed systematically, so this needn't be a workable etch, and one step's rate isn't a film's etch rate.", "cluster_smiles": "F[Si:1](F)(F)[O:2][SiH3]", "etchant_smiles": "[OH2:3]", "numbered_atoms": "1 is the centre, 2 leaves it, and 3 or an atom like it attacks. Protons on N, O, S and halogens are free to move, so the names are of the starting forms.", "total_charge": 0, "method": {"search": "A learned potential (OrbMol-v2), with a correction for the solvent that we fitted to DFT, searched at random for the complexes, intermediates and saddles, with protons passing directly or by way of the other molecules. It kept only paths on which the named etchant breaks the named bond, though a water may bind the centre too, and which leave the cluster's other bonds whole. So an attack by another of the molecules, on another bond or on a capping group may be faster. Most of that search ran on a quicker network that we taught to copy the potential, which then refined the lowest. All structures are closed shells, so no path by way of radicals, or of the solid's own electrons and holes, was searched.", "structures_and_vibrations": "B3LYP-D4 in PySCF, in a C-PCM continuum of water with SMD's radii (but at least 2 Å for metals), then converged the lowest candidates, followed each saddle downhill to both its ends by relaxations in short steps, and gave the vibrations, by differences of its forces. Its basis is def2-SVP on H to F, and def2-TZVP on heavier atoms without the main groups' f functions, with diffuse functions on N, chalcogens and halogens. Every structure, vibration and energy here is from DFT or beyond. ", "energies": "Final energies are single points by PySCF, in the def2-TZVPD basis with density fitting, in SMD's continuum of water at 25 °C, with SMD18's radii for Br and I and at least 2 Å for each metal. Elements past Kr have def2's scalar-relativistic core potentials, and there is no other relativity, no spin–orbit coupling and no counterpoise correction. The second continuum is C-PCM, with 1.2 times the van der Waals radii (1.32 Å for H, and at least 2.4 Å for metals) and no surface tensions. The values in a vacuum are on the same structures. There most ions with two or more negative charges don't bind their last electrons, which only the basis holds in. CCSD(T) is a composite estimate of its basis limit in a vacuum, with ωB97M-V's solvation energy added: Hartree–Fock in quadruple zeta, MP2's correlation extrapolated from triple and quadruple zeta (both by PySCF), and Psi4's DLPNO-CCSD(T) less its local MP2 in triple zeta, with its normal cut-offs, but for a tight one on pairs and looser ones on triples. The bases are jun-cc-pV(n+d)Z for H, B to F and Al to Cl, cc-pwCVnZ for the d block, and aug-cc-pwCVnZ less its highest diffuse shell for the heavier p block, with core potentials from Cu on. The d block's outer cores and the heavier p block's d shells are correlated, and other cores are frozen. On 14 small reactions of ours, the local approximation was 0.014 eV (0.6% of their mean size) from canonical CCSD(T) on average, and at most 0.04 eV (3%), and bound every complex a little too weakly.", "charges_and_bond_orders": "Charges, Wiberg's bond orders (both in intrinsic atomic orbitals) and frontier levels are ωB97M-V's in SMD. Atoms are numbered by their lines in that point's own structure, and angles are in degrees.", "free_energies": "A free energy adds to each method's energy the zero-point and thermal terms of a rigid rotor and harmonic oscillator, with Grimme's free-rotor entropy for soft modes, at 1 mol/L. Each state is the lowest arrangement that was found for it, with no symmetry number or entropy of conformers, so values are for one bond. Changes of conformer and of hydrogen bonds, the moves of protons away from an intermediate's centre or within the reactants' and products' complexes, and a metal's uptake of water are all taken to be fast.", "barriers_and_rates": "The barrier is the largest rise in free energy along the path, from the separate reactants, their complex, or any intermediate that is reached before that rise's top. B3LYP-D4, with estimated thermal terms, judges which minima off the path are so reached. But where such a minimum seemed deep enough to raise the barrier, and its way in lay within about 30 kJ/mol of that top, ωB97M-V at 25 °C settles it for all methods. Every method's barrier is along the path that is lowest by ωB97M-V, which needn't be its own lowest. Rates are Eyring's, with no tunnelling or recrossing. The continuum is that of pure water at 25 °C at every temperature, which is a rough stand-in for a hot or concentrated bath, and its own entropy is counted in the energy. Bringing molecules together costs a gas's entropy here, so a barrier from the separate reactants probably grows too fast with temperature, by roughly 15 kJ/mol in 100 K, and these rates give no reliable activation energy."}, "known_errors": "These calculations missed their check against measurements, in every method. On 31 measured rates of molecules in water, ωB97M-V's barriers are 13 kJ/mol (17%) off on average, which is over a hundredfold in rate. It orders 49 of 53 clearly different pairs of molecules' rates rightly, but its differences are about as far off as the measured ones are large. Against 19 etch rates of Si, Ge and their compounds, each taken as one site's barrier, it's 27 kJ/mol (30%) off, and orders only 16 of 21 clear pairs rightly, so it doesn't predict selectivities. Its 22 activation energies are 30 kJ/mol (51%) too low on average. No molecule tested an oxidation, fluoride's attack on Si, or any bond of Si or Ge but Si–O, and nothing tested HfO₂, ZrO₂, a low-k film or any III–V compound but AlN. For Si–O bonds, ωB97M-V's barriers are 13 kJ/mol (19%) too high on average for four methylsiloxanes with H₃O⁺ and OH⁻, but 30 (30%) too low against six etch rates of silica. In our own tests, three new searches in place of the one, with an earlier and less thorough way of following them up, moved 102 barriers by 4 kJ/mol (6%) on average, 13 of them by over 10, and by at most 26. Converging and vibrating the structures again in a triple-zeta basis on every atom moved 21 smaller cases' barriers by 1.2 kJ/mol (1.4%) on average, and by at most 4. The forces leave out the grid's response. Adding it, on a finer grid, moved 34 structures' free energies by 0.3 kJ/mol on average (0.4% of a typical barrier), and by at most 3.", "separate_reactants": {"about": "The zero of every level is the cluster alone at 1 mol/L, and the etchant together with its waters at 18.4 mol/L, which is pure water's 55.3 shared among such clusters, each in the continuum.", "cluster": {"centre": "Si2", "centre's_charge": 2.16, "centre's_neighbours": [{"atoms": "Si2–O5", "group": "O(Si), which leaves", "length_ang": 1.569, "bond_order": 0.81, "charge": -1.02, "hydrogen_bonds_accepted": 0}, {"atoms": "Si2–F1", "group": "F", "length_ang": 1.585, "bond_order": 0.66, "charge": -0.57, "hydrogen_bonds_accepted": 0, "angle_from_the_leaving_atom": 112}, {"atoms": "Si2–F3", "group": "F", "length_ang": 1.586, "bond_order": 0.66, "charge": -0.57, "hydrogen_bonds_accepted": 0, "angle_from_the_leaving_atom": 112}, {"atoms": "Si2–F4", "group": "F", "length_ang": 1.586, "bond_order": 0.66, "charge": -0.57, "hydrogen_bonds_accepted": 0, "angle_from_the_leaving_atom": 112}], "highest_filled_eV": -11.712, "lowest_empty_eV": 0.612}, "etchant_with_its_waters": {"molecules": "3 H₂O", "highest_filled_eV": -11.383}}, "mechanism": "associative: the centre takes a new group, and the bond breaks afterwards", "lowest_path_found": [{"point": "the reactants' complex", "molecules": "Si₂H₃OF₃ + 3 H₂O", "free_energy_at_25_C_kJ_per_mol": {"ωB97M-V": 20.0, "PBE0-D3(BJ)": 23.4, "r²SCAN-D4": 17.8, "LC-ωPBE-D3(BJ)": 24.0, "CCSD(T)": 25.3, "ωB97M-V in C-PCM": 21.7}, "energy_without_thermal_terms_by_ωB97M-V_kJ_per_mol": -25.9, "centre": "Si2", "centre's_charge": 2.12, "centre's_neighbours": [{"atoms": "Si2–O5", "group": "O(Si), which leaves", "length_ang": 1.581, "bond_order": 0.8, "charge": -1.01, "hydrogen_bonds_accepted": 0}, {"atoms": "Si2–F1", "group": "F", "length_ang": 1.596, "bond_order": 0.64, "charge": -0.58, "hydrogen_bonds_accepted": 0, "angle_from_the_leaving_atom": 107}, {"atoms": "Si2–F3", "group": "F", "length_ang": 1.586, "bond_order": 0.66, "charge": -0.57, "hydrogen_bonds_accepted": 0, "angle_from_the_leaving_atom": 115}, {"atoms": "Si2–F4", "group": "F", "length_ang": 1.585, "bond_order": 0.66, "charge": -0.56, "hydrogen_bonds_accepted": 0, "angle_from_the_leaving_atom": 116}], "imaginary_modes_counted_as_real_per_cm": ["62i"]}, {"point": "held point 1", "what": "No lower saddle was found for this part, in which Si2–O9 forms. In its place this is the structure relaxed with Si2–O9 held apart, from which DFT falls to the bonded side when it's let go.", "force_left_on_that_bond_eV_per_ang": 0.08, "free_energy_at_25_C_kJ_per_mol": {"ωB97M-V": 22.1, "PBE0-D3(BJ)": 24.3, "r²SCAN-D4": 19.9, "LC-ωPBE-D3(BJ)": 24.7, "CCSD(T)": 25.1, "ωB97M-V in C-PCM": 24.2}, "energy_without_thermal_terms_by_ωB97M-V_kJ_per_mol": -21.6, "centre": "Si2", "centre's_charge": 2.13, "centre's_neighbours": [{"atoms": "Si2–O5", "group": "O(Si), which leaves", "length_ang": 1.573, "bond_order": 0.81, "charge": -1.02, "hydrogen_bonds_accepted": 0}, {"atoms": "Si2–F1", "group": "F", "length_ang": 1.588, "bond_order": 0.66, "charge": -0.57, "hydrogen_bonds_accepted": 0, "angle_from_the_leaving_atom": 110}, {"atoms": "Si2–F3", "group": "F", "length_ang": 1.584, "bond_order": 0.66, "charge": -0.56, "hydrogen_bonds_accepted": 0, "angle_from_the_leaving_atom": 114}, {"atoms": "Si2–F4", "group": "F", "length_ang": 1.586, "bond_order": 0.66, "charge": -0.57, "hydrogen_bonds_accepted": 0, "angle_from_the_leaving_atom": 113}, {"atoms": "Si2–O9", "group": "OH₂", "length_ang": 3.367, "bond_order": 0, "charge": -0.83, "hydrogen_bonds_accepted": 0, "angle_from_the_leaving_atom": 73}]}, {"point": "intermediate 1", "what": "an adduct", "molecules": "Si₂H₅O₂F₃ + 2 H₂O", "free_energy_at_25_C_kJ_per_mol": {"ωB97M-V": 8.3, "PBE0-D3(BJ)": 8.3, "r²SCAN-D4": 0.3, "LC-ωPBE-D3(BJ)": 6.6, "CCSD(T)": 19.6, "ωB97M-V in C-PCM": 14.6}, "energy_without_thermal_terms_by_ωB97M-V_kJ_per_mol": -43.8, "centre": "Si2", "centre's_charge": 2.03, "centre's_neighbours": [{"atoms": "Si2–O5", "group": "O(Si), which leaves", "length_ang": 1.646, "bond_order": 0.7, "charge": -1.03, "hydrogen_bonds_accepted": 0}, {"atoms": "Si2–F1", "group": "F", "length_ang": 1.691, "bond_order": 0.51, "charge": -0.64, "hydrogen_bonds_accepted": 0, "angle_from_the_leaving_atom": 93}, {"atoms": "Si2–F3", "group": "F", "length_ang": 1.676, "bond_order": 0.53, "charge": -0.64, "hydrogen_bonds_accepted": 0, "angle_from_the_leaving_atom": 93}, {"atoms": "Si2–F4", "group": "F", "length_ang": 1.633, "bond_order": 0.6, "charge": -0.6, "hydrogen_bonds_accepted": 0, "angle_from_the_leaving_atom": 119}, {"atoms": "Si2–O7", "group": "OH₂", "length_ang": 1.728, "bond_order": 0.56, "charge": -0.72, "hydrogen_bonds_accepted": 0, "angle_from_the_leaving_atom": 121}]}, {"point": "saddle 1", "what": "Between the two ends of its descents, H15 moves from O8 to O9.", "unstable_mode_per_cm": "76i", "that_mode_mostly_changes": ["O9–H15", "Si2–O8"], "free_energy_at_25_C_kJ_per_mol": {"ωB97M-V": 30.1, "PBE0-D3(BJ)": 28.3, "r²SCAN-D4": 20.6, "LC-ωPBE-D3(BJ)": 28.9, "CCSD(T)": 42.5, "ωB97M-V in C-PCM": 35.2}, "energy_without_thermal_terms_by_ωB97M-V_kJ_per_mol": -30.4, "centre": "Si2", "centre's_charge": 2.04, "centre's_neighbours": [{"atoms": "Si2–O5", "group": "O(Si), which leaves", "length_ang": 1.641, "bond_order": 0.68, "charge": -1.02, "hydrogen_bonds_accepted": 1}, {"atoms": "Si2–F1", "group": "F", "length_ang": 1.652, "bond_order": 0.59, "charge": -0.61, "hydrogen_bonds_accepted": 0, "angle_from_the_leaving_atom": 106}, {"atoms": "Si2–F3", "group": "F", "length_ang": 1.659, "bond_order": 0.56, "charge": -0.61, "hydrogen_bonds_accepted": 0, "angle_from_the_leaving_atom": 104}, {"atoms": "Si2–F4", "group": "F", "length_ang": 1.648, "bond_order": 0.57, "charge": -0.61, "hydrogen_bonds_accepted": 0, "angle_from_the_leaving_atom": 103}, {"atoms": "Si2–O8", "group": "OH₂", "length_ang": 1.803, "bond_order": 0.49, "charge": -0.71, "hydrogen_bonds_accepted": 0, "angle_from_the_leaving_atom": 103}], "other_changing_bonds": [{"atoms": "O8–H15", "length_ang": 1.074, "bond_order": 0.56}, {"atoms": "O9–H15", "length_ang": 1.403, "bond_order": 0.26}]}, {"point": "intermediate 2", "what": "an adduct", "molecules": "Si₂H₄O₂F₃⁻ + H₃O⁺ + H₂O", "free_energy_at_25_C_kJ_per_mol": {"ωB97M-V": 16.1, "PBE0-D3(BJ)": 13.8, "r²SCAN-D4": 5.1, "LC-ωPBE-D3(BJ)": 14.9, "CCSD(T)": 31.1, "ωB97M-V in C-PCM": 28.8}, "energy_without_thermal_terms_by_ωB97M-V_kJ_per_mol": -45.3, "centre": "Si2", "centre's_charge": 2.01, "centre's_neighbours": [{"atoms": "Si2–O5", "group": "O(Si), which leaves", "length_ang": 1.65, "bond_order": 0.69, "charge": -1.03, "hydrogen_bonds_accepted": 0}, {"atoms": "Si2–F1", "group": "F", "length_ang": 1.727, "bond_order": 0.47, "charge": -0.62, "hydrogen_bonds_accepted": 1, "angle_from_the_leaving_atom": 92}, {"atoms": "Si2–F3", "group": "F", "length_ang": 1.637, "bond_order": 0.6, "charge": -0.6, "hydrogen_bonds_accepted": 0, "angle_from_the_leaving_atom": 118}, {"atoms": "Si2–F4", "group": "F", "length_ang": 1.692, "bond_order": 0.52, "charge": -0.65, "hydrogen_bonds_accepted": 0, "angle_from_the_leaving_atom": 92}, {"atoms": "Si2–O8", "group": "OH", "length_ang": 1.689, "bond_order": 0.65, "charge": -0.84, "hydrogen_bonds_accepted": 1, "angle_from_the_leaving_atom": 121}]}, {"point": "saddle 2", "what": "Between the two ends of its descents, H15 moves from O9 to O5.", "unstable_mode_per_cm": "435i", "that_mode_mostly_changes": ["O9–H15", "O5–H15"], "free_energy_at_25_C_kJ_per_mol": {"ωB97M-V": 27.7, "PBE0-D3(BJ)": 25.1, "r²SCAN-D4": 16.9, "LC-ωPBE-D3(BJ)": 25.9, "CCSD(T)": 41.0, "ωB97M-V in C-PCM": 33.4}, "energy_without_thermal_terms_by_ωB97M-V_kJ_per_mol": -26.8, "centre": "Si2", "centre's_charge": 2.02, "centre's_neighbours": [{"atoms": "Si2–O5", "group": "OH(Si), which leaves", "length_ang": 1.82, "bond_order": 0.46, "charge": -0.9, "hydrogen_bonds_accepted": 0}, {"atoms": "Si2–F1", "group": "F", "length_ang": 1.638, "bond_order": 0.58, "charge": -0.58, "hydrogen_bonds_accepted": 1, "angle_from_the_leaving_atom": 89}, {"atoms": "Si2–F3", "group": "F", "length_ang": 1.678, "bond_order": 0.55, "charge": -0.63, "hydrogen_bonds_accepted": 0, "angle_from_the_leaving_atom": 179}, {"atoms": "Si2–F4", "group": "F", "length_ang": 1.628, "bond_order": 0.6, "charge": -0.6, "hydrogen_bonds_accepted": 0, "angle_from_the_leaving_atom": 88}, {"atoms": "Si2–O7", "group": "OH", "length_ang": 1.65, "bond_order": 0.73, "charge": -0.9, "hydrogen_bonds_accepted": 0, "angle_from_the_leaving_atom": 87}], "other_changing_bonds": [{"atoms": "O5–H15", "length_ang": 1.175, "bond_order": 0.44}, {"atoms": "O9–H15", "length_ang": 1.243, "bond_order": 0.38}]}, {"point": "intermediate 3", "what": "an adduct", "molecules": "Si₂H₅O₂F₃ + 2 H₂O", "free_energy_at_25_C_kJ_per_mol": {"ωB97M-V": 27.1, "PBE0-D3(BJ)": 26.7, "r²SCAN-D4": 20.0, "LC-ωPBE-D3(BJ)": 26.9, "CCSD(T)": 38.5, "ωB97M-V in C-PCM": 30.2}, "energy_without_thermal_terms_by_ωB97M-V_kJ_per_mol": -29.8, "centre": "Si2", "centre's_charge": 2.03, "centre's_neighbours": [{"atoms": "Si2–O5", "group": "OH(Si), which leaves", "length_ang": 1.854, "bond_order": 0.42, "charge": -0.86, "hydrogen_bonds_accepted": 0}, {"atoms": "Si2–F1", "group": "F", "length_ang": 1.631, "bond_order": 0.59, "charge": -0.58, "hydrogen_bonds_accepted": 1, "angle_from_the_leaving_atom": 88}, {"atoms": "Si2–F3", "group": "F", "length_ang": 1.669, "bond_order": 0.56, "charge": -0.63, "hydrogen_bonds_accepted": 0, "angle_from_the_leaving_atom": 180}, {"atoms": "Si2–F4", "group": "F", "length_ang": 1.623, "bond_order": 0.61, "charge": -0.59, "hydrogen_bonds_accepted": 0, "angle_from_the_leaving_atom": 88}, {"atoms": "Si2–O7", "group": "OH", "length_ang": 1.645, "bond_order": 0.73, "charge": -0.9, "hydrogen_bonds_accepted": 0, "angle_from_the_leaving_atom": 85}]}, {"point": "saddle 3", "what": "Between the two ends of its descents, Si2–O5 breaks.", "unstable_mode_per_cm": "92i", "that_mode_mostly_changes": ["Si2–O5"], "free_energy_at_25_C_kJ_per_mol": {"ωB97M-V": 31.9, "PBE0-D3(BJ)": 35.0, "r²SCAN-D4": 27.4, "LC-ωPBE-D3(BJ)": 37.0, "CCSD(T)": 41.4, "ωB97M-V in C-PCM": 34.6}, "energy_without_thermal_terms_by_ωB97M-V_kJ_per_mol": -26.4, "centre": "Si2", "centre's_charge": 2.06, "centre's_neighbours": [{"atoms": "Si2–O5", "group": "OH(Si), which leaves", "length_ang": 2.248, "bond_order": 0.22, "charge": -0.86, "hydrogen_bonds_accepted": 0}, {"atoms": "Si2–F1", "group": "F", "length_ang": 1.608, "bond_order": 0.61, "charge": -0.57, "hydrogen_bonds_accepted": 0, "angle_from_the_leaving_atom": 79}, {"atoms": "Si2–F3", "group": "F", "length_ang": 1.628, "bond_order": 0.59, "charge": -0.61, "hydrogen_bonds_accepted": 0, "angle_from_the_leaving_atom": 173}, {"atoms": "Si2–F4", "group": "F", "length_ang": 1.603, "bond_order": 0.63, "charge": -0.58, "hydrogen_bonds_accepted": 0, "angle_from_the_leaving_atom": 80}, {"atoms": "Si2–O9", "group": "OH", "length_ang": 1.601, "bond_order": 0.83, "charge": -0.93, "hydrogen_bonds_accepted": 0, "angle_from_the_leaving_atom": 87}]}, {"point": "the products' complex", "molecules": "SiH₃O₂F₃ + SiH₄O + H₂O", "free_energy_at_25_C_kJ_per_mol": {"ωB97M-V": 27.5, "PBE0-D3(BJ)": 24.8, "r²SCAN-D4": 18.6, "LC-ωPBE-D3(BJ)": 27.6, "CCSD(T)": 37.4, "ωB97M-V in C-PCM": 32.4}, "energy_without_thermal_terms_by_ωB97M-V_kJ_per_mol": -34.5, "centre": "Si2", "centre's_charge": 2.05, "centre's_neighbours": [{"atoms": "Si2–O5", "group": "OH(Si), which leaves", "length_ang": 3.862, "bond_order": 0, "charge": -0.89, "hydrogen_bonds_accepted": 1}, {"atoms": "Si2–F1", "group": "F", "length_ang": 1.622, "bond_order": 0.61, "charge": -0.59, "hydrogen_bonds_accepted": 0}, {"atoms": "Si2–F3", "group": "F", "length_ang": 1.621, "bond_order": 0.61, "charge": -0.59, "hydrogen_bonds_accepted": 0}, {"atoms": "Si2–F4", "group": "F", "length_ang": 1.665, "bond_order": 0.56, "charge": -0.63, "hydrogen_bonds_accepted": 0}, {"atoms": "Si2–O8", "group": "OH", "length_ang": 1.656, "bond_order": 0.71, "charge": -0.88, "hydrogen_bonds_accepted": 1}, {"atoms": "Si2–O9", "group": "OH₂", "length_ang": 1.862, "bond_order": 0.42, "charge": -0.71, "hydrogen_bonds_accepted": 0}]}], "barrier": {"at_25_C_kJ_per_mol": {"ωB97M-V": 31.9, "PBE0-D3(BJ)": 35.0, "r²SCAN-D4": 27.4, "LC-ωPBE-D3(BJ)": 37.0, "CCSD(T)": 42.5, "ωB97M-V in C-PCM": 35.2}, "range_over_the_methods_kJ_per_mol": 15.1, "that_range_as_percent_of_ωB97M-V's_barrier": 47, "by_ωB97M-V_it_runs": "from the separate reactants to saddle 3", "its_parts_by_ωB97M-V_kJ_per_mol": {"energy_in_a_vacuum": -4.4, "the_continuum": -22.0, "zero_point_energy": 10.0, "thermal_enthalpy": -4.5, "minus_T_times_entropy": 52.9}, "the_same_rise_by_the_structures'_B3LYP-D4_kJ_per_mol": 34.4}, "rates": [{"celsius": 25, "barrier_by_ωB97M-V_kJ_per_mol": 31.9, "log10_of_the_rate_per_second_in_pure_water": {"ωB97M-V": 7.2, "PBE0-D3(BJ)": 6.7, "r²SCAN-D4": 8.0, "LC-ωPBE-D3(BJ)": 6.3, "CCSD(T)": 5.3, "ωB97M-V in C-PCM": 6.6}}, {"celsius": 80, "barrier_by_ωB97M-V_kJ_per_mol": 41.4, "log10_of_the_rate_per_second_in_pure_water": {"ωB97M-V": 6.7, "PBE0-D3(BJ)": 6.3, "r²SCAN-D4": 7.4, "LC-ωPBE-D3(BJ)": 6.0, "CCSD(T)": 5.0, "ωB97M-V in C-PCM": 6.1}}, {"celsius": 160, "barrier_by_ωB97M-V_kJ_per_mol": 55.5, "log10_of_the_rate_per_second_in_pure_water": {"ωB97M-V": 6.3, "PBE0-D3(BJ)": 5.9, "r²SCAN-D4": 6.9, "LC-ωPBE-D3(BJ)": 5.7, "CCSD(T)": 4.8, "ωB97M-V in C-PCM": 5.6}}], "net_reaction": {"about": "That bond's reaction with the neutral reagent, between separate molecules in the continuum with no explicit water, each at 1 mol/L but for water, which is pure. Against eight measured equilibria, ωB97M-V's net reactions are 28 kJ/mol (109%) too favourable for the four in which HF replaces a borate's OH, and 6 (47%) off on average for the rest.", "smiles": "F[Si](F)(F)O[SiH3] + O >> O[SiH3] + O[Si](F)(F)F", "free_energy_at_25_C_kJ_per_mol": {"ωB97M-V": 1.5, "PBE0-D3(BJ)": 1.7, "r²SCAN-D4": 0.1, "LC-ωPBE-D3(BJ)": 3.7, "CCSD(T)": 4.0, "ωB97M-V in C-PCM": 2.2}, "energy_without_thermal_terms_by_ωB97M-V_kJ_per_mol": 16.2}, "other_saddles_or_held_points": {"about": "These are the structures' own B3LYP-D4 energies, with no thermal terms, above the reactants' complex. None is on the paths above.", "list": [{"between": ["intermediate 1", "an adduct"], "is_a_saddle": true, "energy_kJ_per_mol": 3.9, "changing_bonds_ang": ["Si–O 2.87"]}, {"between": ["the reactants' complex", "an adduct"], "is_a_saddle": true, "energy_kJ_per_mol": 19.9, "changing_bonds_ang": ["Si–O 2.05", "Si–O 2.66"]}]}, "starts_in_the_search": 10261, "series": ["Si–OSiH₃, with OH or F on the centre, in which what changes is the number of F groups on the centre", "Si–OSiH₃, with F or OSiH₃ on the centre, in which what changes is the number of OSiH₃ groups on the centre", "SiF₃ bound to another Si through O, in which what changes is the group that leaves", "Si–OSiH₃, with F or CH₃ on the centre, in which what changes is the number of CH₃ groups on the centre", "SiF₃ bound to SiH₃ through a bridge, in which what changes is the bridge", "SiF₃–OSiH₃ with each etchant"], "structures_ang": {"the separate cluster": ["F -0.840 -1.371 2.127", "Si -1.008 -0.107 1.184", "F -0.867 1.173 2.108", "F -2.503 -0.129 0.655", "O 0.038 -0.112 0.014", "Si 1.081 0.096 -1.262", "H 1.416 1.532 -1.351", "H 0.395 -0.367 -2.486", "H 2.287 -0.714 -0.989"], "the reactants' complex": ["F -0.148 -2.366 2.467", "Si 0.307 -1.759 1.062", "F 0.982 -2.985 0.314", "F 1.419 -0.702 1.458", "O -0.985 -1.176 0.362", "Si -1.777 -0.639 -1.001", "O -0.189 2.134 1.688", "O 1.390 -0.645 -1.291", "O 1.407 2.007 -0.578", "H -1.398 0.762 -1.270", "H -1.449 -1.516 -2.144", "H -3.220 -0.727 -0.687", "H -1.049 1.691 1.605", "H 0.257 1.661 2.408", "H 1.209 -0.753 -2.235", "H 1.406 0.331 -1.135", "H 0.809 2.062 0.205", "H 1.027 2.619 -1.227"], "held point 1": ["F 3.184 -0.650 1.179", "Si 1.635 -0.956 1.009", "F 0.884 0.106 1.914", "F 1.390 -2.380 1.663", "O 1.234 -0.898 -0.511", "Si 0.311 -1.148 -1.873", "O 0.543 2.427 -0.232", "O -1.910 1.340 0.472", "O -1.699 -1.393 0.826", "H -0.245 -2.517 -1.831", "H -0.759 -0.134 -1.927", "H 1.226 -0.997 -3.024", "H 1.093 2.587 0.551", "H 0.452 3.299 -0.645", "H -1.039 1.747 0.248", "H -2.186 1.777 1.292", "H -1.797 -0.420 0.693", "H -2.316 -1.791 0.195"], "intermediate 1": ["F 0.188 1.697 0.374", "Si 0.625 0.178 0.978", "F 1.150 -1.358 1.394", "F 1.962 0.832 1.651", "O -0.736 0.043 1.893", "Si -2.063 0.982 2.191", "O 0.660 -0.351 -0.667", "O 0.049 1.002 -2.729", "O 1.317 -2.649 -1.530", "H -2.912 0.233 3.146", "H -1.670 2.278 2.795", "H -2.825 1.228 0.943", "H 0.652 1.749 -2.872", "H 0.932 -1.301 -0.963", "H 0.404 0.243 -1.471", "H -0.834 1.402 -2.666", "H 2.259 -2.836 -1.383", "H 0.846 -3.372 -1.084"], "saddle 1": ["F 2.713 0.848 0.976", "Si 1.307 -0.003 0.817", "F 1.128 0.062 2.464", "F 1.902 -0.684 -0.561", "O 0.191 1.057 0.249", "Si -0.634 2.363 0.859", "O -1.092 -0.047 -2.115", "O 0.385 -1.546 0.954", "O -0.742 -2.484 -1.039", "H -1.312 3.012 -0.283", "H 0.317 3.302 1.499", "H -1.633 1.907 1.854", "H -0.604 0.438 -1.420", "H -0.618 0.148 -2.938", "H -0.073 -1.998 0.094", "H -0.177 -1.669 1.738", "H -0.899 -1.659 -1.578", "H -0.158 -3.048 -1.572"], "intermediate 2": ["F 0.951 -0.192 -0.724", "Si -0.459 -0.987 -1.324", "F 0.479 -1.658 -2.485", "F -1.785 -1.871 -1.891", "O -1.197 0.453 -1.649", "Si -0.827 2.048 -1.442", "O 1.897 0.718 1.634", "O -0.608 -1.723 0.189", "O 0.238 -0.973 2.445", "H 0.367 2.427 -2.235", "H -1.995 2.826 -1.920", "H -0.589 2.357 -0.012", "H 1.728 0.520 0.687", "H 2.822 0.470 1.796", "H -0.136 -1.296 1.526", "H -1.357 -2.336 0.262", "H -0.489 -0.540 2.929", "H 0.961 -0.244 2.213"], "saddle 2": ["F -1.743 -0.379 -0.107", "Si -0.767 -0.650 1.179", "F -1.914 -1.661 1.872", "F 0.252 -1.900 0.959", "O 0.479 0.434 0.414", "Si 1.116 1.877 1.009", "O -0.718 0.365 2.479", "O -1.050 -0.822 -2.858", "O 1.271 -0.259 -1.763", "H 2.035 2.333 -0.059", "H 0.046 2.875 1.211", "H 1.875 1.642 2.254", "H -1.183 -1.727 -3.184", "H -1.309 0.149 3.216", "H 0.880 0.083 -0.633", "H -1.556 -0.775 -2.027", "H 0.448 -0.539 -2.274", "H 1.837 -1.046 -1.686"], "intermediate 3": ["F 0.444 -1.246 -1.187", "Si -1.025 -0.545 -1.080", "F -1.707 -1.696 -2.079", "F -1.882 -1.054 0.201", "O -0.260 0.730 0.027", "Si -0.200 2.413 -0.196", "O -1.469 0.729 -2.020", "O 0.836 -0.153 2.064", "O 1.794 -2.456 1.076", "H 0.535 2.732 -1.435", "H 0.549 2.894 0.986", "H -1.564 2.974 -0.202", "H -1.952 0.523 -2.834", "H 0.199 0.349 0.921", "H 0.187 -0.349 2.758", "H 1.233 -1.030 1.801", "H 1.521 -2.286 0.157", "H 2.761 -2.529 1.040"], "saddle 3": ["F -2.337 0.894 1.296", "Si -1.890 -0.594 0.881", "F -3.049 -1.383 1.709", "F -2.355 -1.032 -0.589", "O -0.480 0.647 -0.353", "Si 0.028 2.204 -0.003", "O 1.932 -0.923 0.805", "O 1.126 -0.835 -1.871", "O -0.592 -1.258 1.542", "H -1.054 3.155 -0.342", "H 1.229 2.476 -0.826", "H 0.354 2.302 1.436", "H 2.471 -1.678 1.086", "H 1.876 -0.989 -0.172", "H 0.729 -1.629 -2.264", "H 1.589 -0.389 -2.599", "H 0.349 -1.077 1.251", "H 0.074 0.111 -0.988"], "the products' complex": ["F 2.422 2.515 -1.077", "Si 1.789 1.193 -0.383", "F 2.198 -0.279 -0.925", "F 2.974 1.168 0.786", "O -1.496 -0.494 0.745", "Si -1.419 -1.692 1.894", "O -1.149 -0.652 -1.947", "O 0.533 1.342 0.686", "O 0.563 1.205 -1.784", "H -1.536 -1.120 3.258", "H -2.558 -2.595 1.618", "H -0.141 -2.441 1.794", "H -1.384 -0.762 -0.993", "H -0.761 -1.497 -2.223", "H -0.803 0.212 0.763", "H 0.803 1.432 1.614", "H -0.123 0.427 -1.878", "H 0.088 2.038 -1.947"]}, "run_times": ["search by a learned potential (OrbMol-v2) plus a model of solvation, 2 runs (9 to 18 atoms): 269 to 1,072 s each on 16 vCPUs (AMD EPYC).", "convergence of saddles, with the descents to their ends, by B3LYP-D4 in C-PCM water, in PySCF, 7 runs (18 atoms): 214 to 594 s each on 8 vCPUs (AMD EPYC, Intel Xeon).", "relaxation of the lowest candidates by B3LYP-D4 in C-PCM water, in PySCF, 5 runs (18 atoms): 227 to 309 s each on 8 vCPUs (AMD EPYC, Intel Xeon).", "vibrations by B3LYP-D4 in C-PCM water, in PySCF, 9 runs (18 atoms): 223 to 340 s each on 16 vCPUs (AMD EPYC).", "def2-TZVPD single points in PySCF, in four functionals in SMD water, and in ωB97M-V also in C-PCM and a vacuum, 16 runs (3 to 18 atoms): 18 to 617 s each on 4 vCPUs (AMD EPYC, Intel Xeon).", "search by a learned potential (OrbMol-v2) plus a model of solvation, 4 runs (3 to 9 atoms): 10 to 175 s each on 4 vCPUs (AMD EPYC).", "relaxation of the lowest candidates by B3LYP-D4 in C-PCM water, in PySCF, 5 runs (3 to 9 atoms): 16 to 142 s each on 4 vCPUs (AMD EPYC).", "vibrations by B3LYP-D4 in C-PCM water, in PySCF, 5 runs (3 to 9 atoms): 7 to 130 s each on 4 vCPUs (AMD EPYC, Intel Xeon)."]}